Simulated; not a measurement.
{"formula": "Y4Ir3Ga16", "space_group": "P4/mmm", "property": "Mössbauer parameters", "of": {"nucleus": "193Ir"}, "method": {"name": "r²SCAN", "program": "dft", "known_error": "These runs use's own PAW data, which differ from the ground state's."}, "notes": ["Spin–orbit coupling is left out, which can move the gradients at and beside Ir. In our tests it moved some heavy elements' by next to nothing, and Bi's in Bi₂Se₃ by over half."], "structure": {"cell": {"a": 6.109, "c": 11.118}, "sites": [["Y", "4i", 0, 0.5, 0.1947], ["Ir", "1a", 0, 0, 0], ["Ir", "2e", 0, 0.5, 0.5], ["Ga", "2g", 0, 0, 0.2252], ["Ga", "2h", 0.5, 0.5, 0.1946], ["Ga", "4j", 0.2889, 0.2889, 0], ["Ga", "8r", 0.2481, 0.2481, 0.3804]], "relaxed_in": "r²SCAN", "starting_structure": "a guess, made by putting other elements into another crystal's structure, and relaxing or resizing it with learned potentials"}, "values": {"sites": {"Ir1": {"isomer_shift_mm_per_s": -0.45, "quadrupole_splitting_mm_per_s": -1.45, "Vzz_1e21_V_per_m2": -9.4, "asymmetry": 0, "Vzz_axis": "along c (towards a neighbouring Ga)"}, "Ir2": {"isomer_shift_mm_per_s": -0.05, "quadrupole_splitting_mm_per_s": -0.94, "Vzz_1e21_V_per_m2": -6.06, "asymmetry": 0.22, "Vzz_axis": "at right angles to c"}}, "mean_isomer_shift_mm_per_s": -0.18}, "ground_state": {"method": "r²SCAN", "program": "dft", "energy_above_hull_meV_per_atom": 0, "magnetic_order": "none"}, "notes_on_the_results": {"notes": ["The parameters are for atoms at rest. Velocities are for the γ ray of 73 keV. The splitting has the sign of eQVzz, for the ground level's tabulated quadrupole moment Q of +751 mb (Stone, IAEA, INDC(NDS)-0833, 2021). A site's number counts its element's sites in the structure's order.", "By Löwdin's projections in the DFT code, Ir1's d orbitals hold 8.09 electrons, and dxy + dx²−y² − (dxz + dyz)/2 − dz² is −0.03, with z along the axis of Vzz; Ir2's d orbitals hold 8.10 electrons, and dxy + dx²−y² − (dxz + dyz)/2 − dz² is +0.01, with z along the axis of Vzz. These counts move charge from anions to cations, so they compare only between sites with like neighbours, and to about 0.03 electron. A positive imbalance makes Vzz more positive, but uneven p orbitals, which aren't counted, often outweigh it.", "The isomer shift is against Ir metal, from the density at the nucleus by a straight line that is fitted to the measured shifts of 7 sites. So few sites make the known error itself unsure, and five of them are complex ions, which we calculated in salts of our own choice."]}, "run_times": {"this_property": ["r²SCAN single point with electric field gradients (23 atoms, 486 k-points): 4.9 min on 4 vCPUs (Intel Xeon).", "r²SCAN single point with electric field gradients on a coarser k-mesh as a check (23 atoms, 192 k-points): 42 s on 4 vCPUs (Intel Xeon).", "r²SCAN single point (23 atoms, 192 k-points): 38 s on 16 vCPUs (Intel Xeon).", "Together these used 33 vCPU-minutes."]}}